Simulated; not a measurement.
{"guest": "W", "face": "Cu(110)", "about": "W in place of Cu, from the face inwards. That bears on whether it gathers at the face of a growing film of Cu, or is buried in it.", "method": "Plane-wave PAW DFT in VASP 6.6.1, with its usual datasets at 450 eV. rev-vdW-DF2 made the structures, from the proposals of the learned potential PET-MAD. RPBE, BEEF-vdW and r²SCAN+rVV10 are single points on those, with all lengths scaled to each one's own lattice. The face is an ideal one, in a small cell with no other defect, and energies are electronic unless they say otherwise. The slab is Cu54, 10.1 Å thick with its lowest 18 atoms held, in a cell of 0.55 nm² by 23.7 Å. Its k-mesh is 3×3 for structures and 7×7 for energies, which are extrapolated from a Gaussian smearing of 0.2 eV, and have a dipole correction. The slab's runs have no spin, and each state was tested for a magnet from one start in rev-vdW-DF2. Against rev-vdW-DF2's, lengths are +2.0% in RPBE, +1.6% in BEEF-vdW, -1.0% in r²SCAN+rVV10. The guest is counted from solid W, and the atom that it replaces from solid Cu.", "search": "One Cu atom was replaced in each of 4 of its planes. At each site, PET-MAD relaxed 32 starts up to 1.5 Å off the site, and DFT the lowest one or two that stayed within 2.4 Å of it and left the other atoms on theirs. Any structure in which whole planes of the film had slid was set aside, even if lower, since these values are for the unfaulted film. The guest may be lower between the atoms, on top of the face, or where a neighbour has filled the site, none of which is sought here, and nor is any barrier.", "known_errors": ["Our check against measurements, mostly quoted ones, had only lone atoms in pure metals, with no halogen and only two on a lattice site. It added the interstitials' zero-point energies. For the deepest H's energy against the enthalpy of solution in the bulk, in 14 cases (H), rev-vdW-DF2 was off by a mean 0.11 eV (24% of their mean size), and by 21% in the changes between them, which met our mark. The first figure is 42% in RPBE, 52% in BEEF-vdW and 23% in r²SCAN+rVV10. For the face's state against the deepest, beside the enthalpy of segregation, in 15 cases (C, S, Si and H), rev-vdW-DF2 was off by a mean 0.29 eV (23% of their mean size), and by 56% in the changes between them, which missed our mark. The first figure is 25% in RPBE, 25% in BEEF-vdW and 30% in r²SCAN+rVV10. Those on a lattice site were off by 0.70 eV (50%) and 0.75 eV (79%), against measurements that we had marked beforehand as weak.", "In random samples, the differences between a case's states and tops moved by a mean 0.01 eV (1% of their mean size) and at most 0.10 eV, in 174 cases, with two more k-points each way in rev-vdW-DF2. Lone atoms' formation energies then moved by a mean 0.01 eV (1% of their mean size) and at most 0.14 eV, in 171 cases. The Bader charges' grid wasn't tested.", "Our DFT code, a second code with its own datasets, differed on the energies between states and tops by a mean 0.02 eV (1% of their mean size) and at most 0.14 eV, in 122 cases, and in r²SCAN+rVV10 by a mean 0.02 eV (1% of their mean size) and at most 0.15 eV, in 122 cases. It didn't repeat the formation energies.", "On lattice sites, a larger slab moved those differences in rev-vdW-DF2 by a mean 0.11 eV (13% of their mean size) and at most 0.53 eV, in 18 cases, and the formation energies by a mean 0.09 eV (5% of their mean size) and at most 0.59 eV, in 20 cases.", "Between the atoms, a larger slab moved those differences in rev-vdW-DF2 by a mean 0.08 eV (4% of their mean size) and at most 0.37 eV, in 9 cases, and the formation energies by a mean 0.05 eV (4% of their mean size) and at most 0.20 eV, in 9 cases.", "With three times the starts, on the same potential, 1 of 119 states and 1 of 15 tops were new or over 0.05 eV lower."], "sites": [{"site_under_the_outermost_atoms_Å": 0.0, "the_guest_lies": "in the site", "formation_energy_eV": {"rev-vdW-DF2": 3.45, "RPBE": 3.49, "BEEF-vdW": 3.65, "r²SCAN+rVV10": 3.61, "range": "0.20 eV, 6% of their mean size", "signs": "agree"}, "energy_over_that_at_3.7_Å_eV": {"rev-vdW-DF2": 1.4, "RPBE": 1.41, "BEEF-vdW": 1.49, "r²SCAN+rVV10": 1.35, "range": "0.14 eV, 10% of their mean size", "signs": "agree"}, "in_rev-vdW-DF2": {"move_off_the_site_Å": 0.04, "height_over_the_clean_face's_outermost_atoms_Å": 0.04, "nearest_neighbours_Å": {"Cu": [2.5, 2.52, 2.52, 2.53, 2.53, 2.57, 2.57]}, "bader_charge_e": 0.38, "largest_move_of_a_film_atom_Å": 0.05, "it_and_its_neighbours_Å": "W 0.00 0.00 0.04; Cu 0.00 0.00 -2.46; Cu 1.28 1.82 -1.14; Cu -1.29 -1.82 -1.14; Cu 2.14 -0.61 -1.15; Cu -2.15 0.61 -1.15; Cu 0.86 -2.42 0.04; Cu -0.86 2.42 0.04"}}, {"site_under_the_outermost_atoms_Å": 1.2, "the_guest_lies": "in the site", "formation_energy_eV": {"rev-vdW-DF2": 2.1, "RPBE": 2.14, "BEEF-vdW": 2.28, "r²SCAN+rVV10": 2.26, "range": "0.18 eV, 8% of their mean size", "signs": "agree"}, "energy_over_that_at_3.7_Å_eV": {"rev-vdW-DF2": 0.04, "RPBE": 0.06, "BEEF-vdW": 0.12, "r²SCAN+rVV10": 0.0, "range": "0.12 eV, of values near zero", "signs": "too near zero to tell"}, "in_rev-vdW-DF2": {"move_off_the_site_Å": 0.05, "height_over_the_clean_face's_outermost_atoms_Å": -1.11, "nearest_neighbours_Å": {"Cu": [2.54, 2.54, 2.55, 2.55, 2.56, 2.56, 2.61, 2.61, 2.62, 2.62, 2.63]}, "bader_charge_e": 0.51, "largest_move_of_a_film_atom_Å": 0.12, "it_and_its_neighbours_Å": "W 0.00 0.00 -1.11; Cu -1.31 -1.81 0.09; Cu 1.31 1.81 0.09; Cu 2.15 -0.60 0.11; Cu -2.15 0.60 0.11; Cu -0.86 2.41 -1.09; Cu 0.86 -2.41 -1.09; Cu -2.15 0.60 -2.46; Cu 2.15 -0.60 -2.46; Cu -1.28 -1.83 -2.47; Cu 1.29 1.83 -2.47; Cu 0.00 0.00 -3.74"}}, {"site_under_the_outermost_atoms_Å": 2.5, "the_guest_lies": "in the site", "formation_energy_eV": {"rev-vdW-DF2": 2.04, "RPBE": 2.02, "BEEF-vdW": 2.14, "r²SCAN+rVV10": 2.22, "range": "0.20 eV, 10% of their mean size", "signs": "agree"}, "energy_over_that_at_3.7_Å_eV": {"rev-vdW-DF2": -0.01, "RPBE": -0.06, "BEEF-vdW": -0.02, "r²SCAN+rVV10": -0.04, "range": "0.05 eV, of values near zero", "signs": "too near zero to tell"}, "in_rev-vdW-DF2": {"move_off_the_site_Å": 0.08, "height_over_the_clean_face's_outermost_atoms_Å": -2.39, "nearest_neighbours_Å": {"Cu": [2.5, 2.57, 2.57, 2.58, 2.58, 2.59, 2.59, 2.61, 2.61, 2.61, 2.61, 2.63]}, "bader_charge_e": 0.54, "largest_move_of_a_film_atom_Å": 0.1, "it_and_its_neighbours_Å": "W 0.00 0.00 -2.39; Cu 0.00 0.00 0.10; Cu 0.86 -2.43 -2.47; Cu -0.86 2.43 -2.47; Cu 2.16 -0.59 -1.11; Cu -2.16 0.59 -1.10; Cu 1.30 1.84 -1.11; Cu -1.30 -1.84 -1.11; Cu -1.29 -1.82 -3.74; Cu 1.29 1.82 -3.74; Cu 2.15 -0.60 -3.74; Cu -2.15 0.60 -3.74; Cu 0.00 0.00 -5.02"}}, {"site_under_the_outermost_atoms_Å": 3.7, "the_guest_lies": "in the site", "formation_energy_eV": {"rev-vdW-DF2": 2.06, "RPBE": 2.08, "BEEF-vdW": 2.16, "r²SCAN+rVV10": 2.26, "range": "0.20 eV, 9% of their mean size", "signs": "agree"}, "in_rev-vdW-DF2": {"move_off_the_site_Å": 0.03, "height_over_the_clean_face's_outermost_atoms_Å": -3.71, "nearest_neighbours_Å": {"Cu": [2.57, 2.57, 2.59, 2.59, 2.59, 2.59, 2.59, 2.6, 2.6, 2.6, 2.6, 2.62]}, "bader_charge_e": 0.51, "largest_move_of_a_film_atom_Å": 0.11, "it_and_its_neighbours_Å": "W 0.00 0.00 -3.71; Cu 0.86 -2.42 -3.70; Cu -0.86 2.42 -3.70; Cu -1.29 -1.83 -5.01; Cu 1.29 1.83 -5.01; Cu 2.16 -0.61 -5.01; Cu -2.16 0.61 -5.01; Cu -2.16 0.60 -2.40; Cu 2.16 -0.60 -2.40; Cu 1.30 1.83 -2.40; Cu -1.30 -1.83 -2.40; Cu 0.00 0.00 -6.31; Cu 0.00 0.00 -1.08"}}], "doubts": ["Some of these results are doubtful; see the notes after them."], "notes_on_the_results": {"doubts": ["The state at 0.0 Å is 0.03 eV lower with spin in rev-vdW-DF2, with a moment of 1.8 μB. Every method's energy includes that gain, and the structure wasn't relaxed with it."]}, "run_times": ["rev-vdW-DF2 single points on a crystal at several volumes in VASP, 2 runs (1 atoms): 403 to 406 s each on 16 vCPUs (AMD EPYC).", "RPBE single points on a crystal at several volumes in VASP, 2 runs (1 atoms): 21 to 24 s each on 16 vCPUs (AMD EPYC).", "BEEF-vdW single points on a crystal at several volumes in VASP, 2 runs (1 atoms): 228 to 333 s each on 16 vCPUs (AMD EPYC, Intel Xeon).", "r²SCAN+rVV10 single points on a crystal at several volumes in VASP, 2 runs (1 atoms): 81 to 94 s each on 16 vCPUs (AMD EPYC).", "a search with the learned potential PET-MAD, 5 runs (54 atoms): 39 to 71 s each on 16 vCPUs (AMD EPYC, Intel Xeon).", "rev-vdW-DF2 relaxation of a slab in VASP, with the learned potential PET-MAD choosing the steps, 6 runs (54 atoms): 456 to 842 s each on 16 vCPUs (AMD EPYC, Intel Xeon).", "rev-vdW-DF2 single point on a slab in VASP, with Bader's charges by critic2, 5 runs (54 atoms): 1,208 to 1,923 s each on 16 vCPUs (AMD EPYC).", "RPBE, BEEF-vdW and r²SCAN+rVV10 single points on a slab in VASP, 5 runs (54 atoms): 4,122 to 7,915 s each on 16 vCPUs (AMD EPYC).", "rev-vdW-DF2 test for spin in VASP, 5 runs (54 atoms): 1,312 to 2,971 s each on 16 vCPUs (AMD EPYC, Intel Xeon)."]}